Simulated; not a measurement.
{"formula": "Na2RuOsO6", "space_group": "P2_1/c", "property": "a calculation that gave no result", "of": {"calculation": "magnetocrystalline anisotropy", "settings": {"functional": "r2SCAN", "self-consistent": false}}, "method": {"name": "magnetocrystalline anisotropy, for the crystal as relaxed in r²SCAN", "program": "dft"}, "notes": ["The remaining notes are on the crystal's structure and ground state.", "The magnetic orders were compared without spin–orbit coupling, which is strong on Ru and Os, and can change which is lowest.", "r²SCAN can choose the wrong magnetic order, or give one to a crystal that really has none."], "caution": "The crystal's structure or ground state is in some doubt; see the notes after the results.", "structure": {"cell": {"a": 5.294, "b": 5.363, "c": 9.208, "beta": 125.05}, "sites": [["Na", "4e", 0.2401, 0.0411, 0.7499], ["Ru", "2a", 0, 0, 0], ["Os", "2d", 0.5, 0, 0.5], ["O", "4e", 0.1655, 0.2062, 0.4577], ["O", "4e", 0.2545, 0.709, 0.4581], ["O", "4e", 0.3347, 0.013, 0.2516]], "relaxed_in": "r²SCAN", "starting_structure": "a calculated one from the Open Quantum Materials Database"}, "ground_state": {"method": "r²SCAN", "program": "dft", "energy_above_hull_meV_per_atom": 7, "magnetic_order": "ferrimagnetic"}, "notes_on_the_results": {"notes": ["The anisotropy is not settled, since second variation couldn't be solved, and self-consistent runs alone aren't made for an order of so low a symmetry. The finest k-mesh has 192 points, with a smearing of 0.1 eV.", "The remaining notes are on the crystal's structure and ground state.", "Without a U, the gap in r²SCAN of a compound with moments on an open d shell can be several times too narrow."]}, "run_times": {"this_calculation": ["r²SCAN single point with force-theorem magnetic anisotropy, stopped by an error (20 atoms, 80 k-points, spin-polarised): 43 s on 16 vCPUs (Intel Xeon).", "r²SCAN single point, 2 runs (20 atoms, spin-polarised): 18 s (80 k-points) and 77 s (192 k-points) on 16 vCPUs (Intel Xeon).", "pymatgen, Ewald sums of magnetic dipoles: 1 s on 4 vCPUs (Intel Xeon).", "Together these used 37 vCPU-minutes."]}}